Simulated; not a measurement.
{"formula": "Sc6Ir5Al", "space_group": "Immm", "property": "orbital make-up of the electronic states", "method": {"name": "r²SCAN, with Löwdin's projections of the states", "program": "our DFT code", "known_error": "In our tests on 61 crystals, our DFT code and VASP agreed within 0.05 eV on a centre and 1 point on a share nine times in ten, but another choice of orbitals often changes a share by 10 to 60% of itself, and typically moves a centre by 0.1 eV, or by 0.3 for an early metal's d and 0.7 for a metal's p."}, "notes": ["Our DFT code projects the states on free atoms' orbitals, made orthogonal by Löwdin's method, and our own script averages over energy, so counts and shares are approximate.", "A shell's centre is the mean energy of the middle 80% of its filled states, over all its element's atoms, and its marks are the means around their 10% and 90% points. Its count includes its share of the bonds, so a formally empty shell has one too.", "Energies are from the Fermi level, and states are counted down to −12 eV, or −17 for Sc 3d and Al 3p. A shell may have gaps between its marks, so its centre is a mean and needn't be a level. Weight in a distant band can pull a mark far out, and the centre too.", "Densities of states are of both spins, and are converged to about 5%, except beside narrow peaks and in dips. Those at the Fermi level are averaged over about 0.1 eV, so beside a steep edge they take in its tail.", "The rest of the states lies in shells that aren't named, such as most elements' outer s, or in no orbital, as between the atoms. Most metals' empty p shells aren't projected on, so their neighbours' counts and shares take in part of that weight.", "The d shell of Sc is wide enough to take in part of the neighbours' states, so its weight in the filled states and at the Fermi level can be too high.", "These states are calculated without spin–orbit coupling, which would split Ir 5d."], "values": {"filled_shells": {"Sc 3d": {"electrons_per_atom": 1.9, "centre_eV": -2.87, "lower_mark_eV": -4.9, "upper_mark_eV": -0.7}, "Ir 5d": {"electrons_per_atom": 8.1, "centre_eV": -3.14, "lower_mark_eV": -4.4, "upper_mark_eV": -1.9}, "Al 3p": {"electrons_per_atom": 2.5, "centre_eV": -2.88, "lower_mark_eV": -5.4, "upper_mark_eV": -0.7}}, "states_at_the_fermi_level_per_eV_per_atom": 0.13, "mean_states_per_eV_per_atom_in_ranges_from_the_fermi_level": {"−1.5 to 0 eV": 0.37, "−0.3 to 0 eV": 0.18, "0 to 0.3 eV": 0.24, "0 to 1.5 eV": 0.68}, "shares_at_the_fermi_level_percent": {"Ir 5d": 55, "Sc 3d": 16, "Al 3p": 8, "the rest": 20}, "states_at_the_fermi_level_per_eV_per_atom_of_its_element": {"Sc 3d": 0.043, "Ir 5d": 0.17, "Al 3p": 0.12}}, "structure": {"cell": {"a": 4.575, "b": 6.453, "c": 13.756}, "sites": [["Sc", "4g", 0, 0.2419, 0], ["Sc", "8l", 0, 0.2541, 0.3303], ["Ir", "2b", 0, 0.5, 0.5], ["Ir", "4i", 0, 0, 0.1673], ["Ir", "4j", 0.5, 0, 0.3375], ["Al", "2c", 0.5, 0.5, 0]], "relaxed_in": "r²SCAN", "starting_structure": "a calculated one from the Alexandria database"}, "ground_state": {"method": "r²SCAN", "program": "our DFT code", "energy_above_hull_meV_per_atom": 29, "magnetic_order": "none"}, "notes_on_the_results": {"notes": ["Within 1.5 eV of the Fermi level the density of states, per eV and atom and averaged over about 0.1 eV, is highest (1.06) at the upper end of that range. Within 1.5 eV of the Fermi level it is lowest (0.11) at −0.05 eV."]}, "run_times": {"this_property": ["Our DFT code, r²SCAN single point with density of states (12 atoms, 8×8×8 k-mesh, 15×15×15 k-mesh for the density of states): 57 s on 16 vCPUs (AMD EPYC)."]}}